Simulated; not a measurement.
{"material": "amorphous SiO₂/largely crystalline HfO₂ with an oxide layer of C, at 3.6×10¹⁴ cations/cm²", "family": "thinner and thicker dipole layers between amorphous silica and largely crystalline hafnia", "design": {"dopant": "C", "codopant": null, "share": 50, "cations": 4}, "added_cations_1e14_per_cm2": {"C": 3.63}, "method": "Learned potentials made this structure. NEP89 quenched the two films, and PET-MAD relaxed them, and then, with every mass set to 25 u, melted the middle of the stack at 5000 K, held it at 3200 K for 4.5 ps, cooled it to 1400 K in 9 ps and then to 100 K, and relaxed it. r²SCAN at 500 eV (PAW, Γ point, dipole correction) then relaxed it for up to 12 steps, towards 0.12 eV/Å. Atoms tagged 0 stayed where the potentials put them, and those tagged 2 moved as one body. The undoped stacks' and crystalline oxides' values were calculated beforehand in the DFT code, with the same PAW files. A threshold shift is the vacuum step of a blank, which is the same stack with a layer of HfO₂, less this stack's. In trials with C alone, at eight cations a cell, no chain of bonds joined the silica to the hafnia in 12 of 16 cells. The shift of such a cell is that of two separate faces with the oxide between them, and not of a bonded gate stack. About half of the carbon was free CO₂. The blank's layer has as many cations as this one. What HSE06 adds to the blank is taken from a blank with eight. No cell was tested for whether bonds still join the silica to the hafnia.", "check_against_measurements": "At this dose the method failed its check. With La, Al and Y, mean shifts from the blank were 0.165 V off, where predicting no shift gives 0.166, though the three came out in the measured order. From the stack with no layer, which wasn't the check's zero, they were 0.05 V off. The measured values were interpolated or scaled from other doses, and the other elements and quantities are unchecked at this one. No measured shift was compared for C.", "limits": "There is no silicon channel, gate metal or fixed charge, and the layer was put at the interface by hand. The potentials have no explicit long-range electrostatics. PET-MAD's energies favour large dipoles more than r²SCAN's do, so it probably exaggerates differences between layers. The slab's free faces can set its gap. The melt's height is fixed by an assumed volume for each oxide, which the added thickness mostly repeats.", "note": "This is one small glass. Its step scatters from glass to glass by 0.6 to 1.2 V, depending on the layer, so only the mean of many is a prediction. A state's shares are as the DFT code divides it among the atoms, and another division would give other shares.", "zero_of_the_shifts": "The blank only adds HfO₂ to HfO₂, which should shift nothing, yet its vacuum step lies 0.21 ± 0.05 V from that of the stack with no layer, for an unknown cause. So the zero of these shifts is unsure by about that much, and those from the blank were mostly more negative than the measured ones.", "r2SCAN": {"vacuum_step_hafnia_less_silica_eV": -1.385, "slab_gap_eV": 4.139, "highest_filled_state_shares": {"O": 0.95, "Si": 0.0, "Hf": 0.05, "C": 0.0}, "lowest_empty_state_shares": {"O": 0.39, "Si": 0.0, "Hf": 0.61, "C": 0.0}, "threshold_shift_V": -0.433, "largest_force_left_eV_per_angstrom": 0.118, "dopants": {"C": {"effective_coordination_number": 2.0, "oxygen_bond_angstrom": 1.161, "share_of_its_oxygens_on_Si": 0.0, "share_of_its_oxygens_on_Hf": 0.12}}, "Si_O_Si_bridges": 47, "oxygens_on_one_Si": 2, "O_O_bonds": 0}, "structure_from_the_learned_potentials": {"cell_angstrom": [10.5, 10.5, 29.0], "elements": "O O O Si O O Si Si O O O O O O Si O O Si Si O O O Si O O Si Si Si Si O O O Si Si O O O O O O O O O Si O Si O O O O O O Si Si Si O Si O Si O Si O O Si O Si Si O O O O O O O Hf Hf O O O Hf O O O Hf O Hf Hf O O O O Hf O Hf O O Hf O Hf O Hf O O Hf O Hf O O O O O O Hf O O O O Hf Hf Hf O O O O O Hf O Hf O O O Hf Hf Hf O O Hf O Hf O O O O O O C O C O C O O C O O O", "tags": "010101000100110001111001111100000010100001110011001100111000000011110011212111122111122221111111211112222122122221112211222111121211211221221121111111111111", "positions_angstrom": [[1.491, 1.993, 9.037], [2.176, 4.279, 10.535], [9.067, 2.102, 5.531], [4.852, 9.143, 11.737], [9.126, 8.83, 7.689], [2.549, 6.11, 12.412], [10.117, 4.784, 8.413], [3.852, 3.66, 6.7], [1.049, 8.034, 7.756], [5.087, 8.269, 10.41], [8.272, 7.332, 5.688], [5.706, 0.946, 8.258], [7.428, 2.176, 9.925], [0.301, 10.13, 9.253], [5.2, 6.271, 7.315], [8.322, 10.027, 5.494], [3.523, 3.583, 8.26], [0.729, 0.959, 10.042], [2.041, 4.59, 12.145], [0.432, 4.494, 12.435], [8.858, 8.978, 11.97], [2.605, 4.09, 5.788], [10.39, 8.672, 8.691], [2.231, 2.064, 18.155], [9.196, 6.34, 11.956], [8.466, 2.149, 11.171], [7.605, 9.958, 11.661], [9.629, 4.814, 11.554], [1.323, 4.971, 6.162], [8.034, 4.657, 5.885], [4.728, 7.453, 6.309], [4.507, 6.543, 8.762], [7.152, 0.854, 9.009], [3.943, 8.838, 6.605], [2.55, 7.714, 10.296], [4.949, 4.838, 6.61], [9.983, 4.754, 9.988], [9.481, 3.463, 7.709], [6.614, 1.457, 5.812], [8.233, 0.871, 7.79], [0.058, 4.29, 5.423], [7.341, 10.095, 10.042], [9.118, 3.725, 14.914], [3.891, 7.872, 9.397], [1.112, 4.947, 7.79], [1.286, 8.006, 6.143], [9.938, 1.707, 10.668], [3.61, 2.296, 10.652], [4.82, 10.1, 6.178], [6.773, 6.34, 7.576], [8.539, 3.633, 11.849], [10.027, 7.73, 9.938], [9.26, 3.594, 6.092], [5.319, 1.043, 6.668], [2.691, 3.063, 9.556], [3.605, 8.483, 12.585], [3.235, 1.098, 11.687], [9.29, 6.03, 7.773], [9.034, 8.709, 6.064], [0.013, 8.662, 5.415], [8.076, 6.075, 6.692], [2.578, 8.879, 5.754], [1.52, 6.485, 5.665], [8.101, 0.973, 6.167], [6.315, 9.308, 12.443], [2.366, 7.621, 11.914], [9.856, 7.784, 11.536], [0.817, 8.046, 12.228], [3.565, 8.89, 8.184], [4.25, 2.17, 6.272], [1.741, 0.571, 11.253], [7.943, 0.971, 12.188], [6.848, 5.389, 22.879], [9.682, 4.186, 18.47], [4.136, 5.626, 22.979], [1.369, 8.047, 18.676], [4.763, 3.63, 19.1], [3.273, 8.346, 17.936], [2.734, 3.748, 13.301], [4.253, 1.723, 23.018], [8.16, 0.274, 23.021], [1.658, 3.981, 15.911], [7.569, 3.991, 19.843], [2.197, 5.999, 16.035], [0.992, 6.24, 17.554], [6.918, 7.316, 22.192], [1.354, 3.582, 21.409], [5.215, 7.339, 23.412], [10.434, 3.506, 22.998], [1.065, 9.181, 16.976], [2.43, 6.889, 19.998], [1.1, 3.714, 17.876], [3.618, 5.494, 17.218], [4.807, 2.106, 17.778], [8.198, 1.406, 20.62], [10.186, 7.581, 19.65], [9.511, 9.096, 22.814], [2.06, 4.272, 19.607], [3.94, 5.493, 19.184], [10.215, 2.204, 17.402], [8.386, 9.057, 19.04], [7.977, 8.074, 23.585], [8.263, 6.199, 21.048], [9.126, 5.126, 22.572], [5.644, 1.972, 21.585], [3.024, 9.41, 16.268], [2.667, 2.132, 21.936], [4.847, 5.413, 21.164], [5.217, 8.69, 15.463], [2.282, 5.038, 22.416], [2.931, 0.015, 23.178], [8.436, 9.03, 21.103], [6.338, 3.894, 21.43], [3.278, 1.214, 13.286], [3.496, 9.66, 20.803], [1.327, 10.062, 19.457], [10.21, 6.786, 23.058], [4.126, 8.953, 22.648], [8.48, 2.356, 18.777], [4.749, 9.024, 19.252], [4.584, 3.673, 23.493], [5.444, 0.034, 23.138], [7.971, 3.313, 22.477], [9.367, 0.131, 18.398], [4.317, 2.577, 15.949], [9.044, 5.879, 19.285], [6.62, 9.973, 19.35], [9.338, 1.818, 22.355], [0.063, 6.444, 14.843], [0.159, 0.368, 22.966], [5.161, 7.109, 19.15], [0.865, 0.604, 17.755], [6.78, 0.133, 21.512], [2.733, 2.391, 14.828], [5.445, 6.53, 14.655], [2.83, 7.366, 22.874], [1.64, 0.236, 21.445], [8.074, 7.251, 18.26], [1.246, 6.843, 21.667], [5.751, 8.787, 21.245], [0.316, 1.864, 20.845], [10.467, 5.167, 20.991], [0.788, 8.812, 21.781], [6.828, 2.057, 17.815], [2.713, 7.744, 15.245], [5.315, 7.598, 15.05], [7.821, 0.854, 15.182], [9.909, 2.953, 14.595], [0.21, 2.169, 14.27], [9.437, 6.728, 14.892], [4.388, 0.072, 17.74], [2.101, 0.686, 15.876], [7.733, 10.438, 15.879], [7.654, 9.495, 16.551], [8.325, 7.021, 14.921], [4.397, 0.078, 11.241]]}, "structure_after_r2SCAN": {"cell_angstrom": [10.5, 10.5, 29.0], "elements": "O O O Si O O Si Si O O O O O O Si O O Si Si O O O Si O O Si Si Si Si O O O Si Si O O O O O O O O O Si O Si O O O O O O Si Si Si O Si O Si O Si O O Si O Si Si O O O O O O O Hf Hf O O O Hf O O O Hf O Hf Hf O O O O Hf O Hf O O Hf O Hf O Hf O O Hf O Hf O O O O O O Hf O O O O Hf Hf Hf O O O O O Hf O Hf O O O Hf Hf Hf O O Hf O Hf O O O O O O C O C O C O O C O O O", "tags": "010101000100110001111001111100000010100001110011001100111000000011110011212111122111122221111111211112222122122221112211222111121211211221221121111111111111", "positions_angstrom": [[1.491, 1.993, 9.037], [2.183, 4.283, 10.508], [9.067, 2.102, 5.531], [4.868, 9.145, 11.699], [9.126, 8.83, 7.689], [2.56, 6.095, 12.404], [10.117, 4.784, 8.413], [3.852, 3.66, 6.7], [1.049, 8.034, 7.756], [5.11, 8.25, 10.392], [8.272, 7.332, 5.688], [5.706, 0.946, 8.258], [7.426, 2.179, 9.92], [0.289, 10.134, 9.243], [5.2, 6.271, 7.315], [8.322, 10.027, 5.494], [3.523, 3.583, 8.26], [0.724, 0.958, 10.033], [2.052, 4.576, 12.116], [0.445, 4.481, 12.406], [8.868, 8.979, 11.967], [2.605, 4.09, 5.788], [10.39, 8.672, 8.691], [2.105, 1.95, 17.966], [9.21, 6.341, 11.951], [8.468, 2.153, 11.164], [7.62, 9.964, 11.654], [9.633, 4.814, 11.548], [1.323, 4.971, 6.162], [8.034, 4.657, 5.885], [4.728, 7.453, 6.309], [4.507, 6.543, 8.762], [7.152, 0.854, 9.009], [3.943, 8.838, 6.605], [2.563, 7.706, 10.299], [4.949, 4.838, 6.61], [9.984, 4.754, 9.983], [9.481, 3.463, 7.709], [6.614, 1.457, 5.812], [8.233, 0.871, 7.79], [0.058, 4.29, 5.423], [7.354, 10.094, 10.035], [9.077, 3.604, 14.816], [3.895, 7.87, 9.395], [1.112, 4.947, 7.79], [1.286, 8.006, 6.143], [9.939, 1.709, 10.661], [3.622, 2.297, 10.628], [4.82, 10.1, 6.178], [6.773, 6.34, 7.576], [8.544, 3.634, 11.839], [10.04, 7.732, 9.94], [9.26, 3.594, 6.092], [5.319, 1.043, 6.668], [2.689, 3.059, 9.544], [3.623, 8.492, 12.555], [3.258, 1.072, 11.629], [9.29, 6.03, 7.773], [9.034, 8.709, 6.064], [0.013, 8.662, 5.415], [8.076, 6.075, 6.692], [2.578, 8.879, 5.754], [1.52, 6.485, 5.665], [8.101, 0.973, 6.167], [6.317, 9.327, 12.424], [2.378, 7.613, 11.918], [9.87, 7.786, 11.537], [0.831, 8.045, 12.226], [3.565, 8.89, 8.184], [4.25, 2.17, 6.272], [1.752, 0.561, 11.222], [7.948, 0.975, 12.179], [6.675, 5.256, 22.687], [9.548, 4.075, 18.253], [3.963, 5.493, 22.787], [1.211, 7.892, 18.458], [4.649, 3.482, 19.012], [3.132, 8.211, 17.746], [2.739, 3.705, 13.247], [4.08, 1.59, 22.826], [7.987, 0.141, 22.829], [1.568, 3.842, 15.738], [7.451, 3.867, 19.659], [2.198, 5.841, 15.821], [0.962, 6.103, 17.307], [6.745, 7.183, 22.0], [1.181, 3.449, 21.217], [5.042, 7.206, 23.22], [10.261, 3.373, 22.806], [0.937, 9.061, 16.775], [2.263, 6.766, 19.809], [0.959, 3.604, 17.686], [3.576, 5.322, 17.034], [4.683, 1.973, 17.67], [8.031, 1.273, 20.437], [10.011, 7.429, 19.405], [9.338, 8.964, 22.622], [1.91, 4.157, 19.417], [3.786, 5.354, 19.018], [10.093, 2.075, 17.221], [8.243, 8.908, 18.853], [7.804, 7.941, 23.393], [8.09, 6.066, 20.856], [8.953, 4.993, 22.38], [5.47, 1.84, 21.393], [2.905, 9.291, 16.096], [2.494, 2.0, 21.744], [4.674, 5.28, 20.972], [5.085, 8.788, 15.214], [2.109, 4.906, 22.224], [2.758, -0.118, 22.986], [8.262, 8.897, 20.911], [6.165, 3.762, 21.238], [3.33, 1.157, 13.22], [3.33, 9.544, 20.617], [1.174, 9.917, 19.267], [10.036, 6.653, 22.866], [3.953, 8.82, 22.456], [8.365, 2.218, 18.6], [4.592, 8.887, 19.077], [4.41, 3.54, 23.301], [5.271, -0.099, 22.946], [7.798, 3.18, 22.285], [9.216, 0.002, 18.216], [4.26, 2.494, 15.85], [8.81, 5.715, 19.086], [6.469, 9.825, 19.16], [9.165, 1.685, 22.163], [0.061, 6.284, 14.657], [-0.014, 0.235, 22.774], [4.994, 6.973, 18.994], [0.737, 0.477, 17.576], [6.607, 0.0, 21.32], [2.685, 2.286, 14.749], [5.422, 6.653, 14.359], [2.656, 7.233, 22.682], [1.467, 0.104, 21.253], [7.879, 7.112, 18.067], [1.073, 6.711, 21.475], [5.578, 8.654, 21.053], [0.138, 1.74, 20.634], [10.289, 5.026, 20.794], [0.615, 8.68, 21.589], [6.697, 1.912, 17.677], [2.665, 7.617, 15.063], [5.227, 7.703, 14.777], [7.875, 0.707, 15.111], [9.854, 2.831, 14.453], [0.125, 2.044, 14.064], [9.448, 6.613, 14.777], [4.242, -0.054, 17.581], [1.996, 0.578, 15.704], [7.687, 10.294, 15.791], [7.494, 9.335, 16.43], [8.35, 6.947, 14.875], [4.407, 0.056, 11.139]]}, "run_times": ["melt and quench of 2 cells with the learned potential PET-MAD, 64 runs (156 atoms): 2,138 to 4,787 s each on 4 vCPUs (AMD EPYC, Intel Xeon).", "r²SCAN relaxation, 121 runs (156 atoms): 128 to 679 s each on 16 vCPUs (AMD EPYC, Intel Xeon).", "HSE06 single point, 3 runs (156 atoms): 426 to 552 s each on 16 vCPUs (AMD EPYC)."]}